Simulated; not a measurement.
{"formula": "Ba4Zn3", "space_group": "I4/mmm", "property": "plasma frequency and Fermi velocity", "method": {"name": "r²SCAN+rVV10", "program": "The DFT code and BoltzTraP2 26.3.1", "known_error": "In our tests on 28 metals, its plasma frequencies missed the measured ones by 13% in the median and were mostly too high, most of all in the magnets Fe and FeSn, at 1.7 and 2.6 times the measured."}, "notes": ["BoltzTraP2 interpolated the bands from 1300 irreducible k-points. The sums over the Fermi surface are at 300 K, without spin–orbit coupling. The plasma frequency is Drude's, unscreened. All electrons are taken to have one mean free path λ, which isn't calculated. Correlations that make electrons heavier are left out."], "caution": "The crystal's structure or ground state is in some doubt; see the notes after the results.", "structure": {"cell": {"a": 4.09, "c": 32.38}, "sites": [["Ba", "4e", 0, 0, 0.1743], ["Ba", "4e", 0, 0, 0.4415], ["Zn", "2a", 0, 0, 0], ["Zn", "4e", 0, 0, 0.2727]], "relaxed_in": "r²SCAN+rVV10", "starting_structure": "a calculated one from the Alexandria database"}, "values": {"plasma_frequency_eV": 2.71, "rms_fermi_velocity_1e5_m_per_s": 4.16, "resistivity_times_mean_free_path_1e-16_ohm_m2": 29.2, "lowest_plasma_frequency_eV": 1.91, "highest_plasma_frequency_eV": 3.04, "resistivity_times_mean_free_path_along_best_axis_1e-16_ohm_m2": 23.2, "resistivity_times_mean_free_path_along_worst_axis_1e-16_ohm_m2": 61.7}, "ground_state": {"method": "r²SCAN+rVV10", "program": "dft", "energy_above_hull_meV_per_atom": 93, "magnetic_order": "none"}, "notes_on_the_results": {"notes": ["The plasma frequency is 3.04 eV in the ab plane and 1.91 along c, with a root mean square of 2.71. On their own k-mesh, these sums have 0.63 states per eV and atom at the Fermi level.", "The resistivity times λ is 23.2 × 10⁻¹⁶ Ω m² in the ab plane and 61.7 along c, with a harmonic mean of 29.2.", "The remaining notes are on the crystal's structure and ground state.", "Another structure of this formula, one from Alexandria in space group R-3m, lies 33 meV per atom below the crystal."]}, "run_times": {"this_property": ["r²SCAN+rVV10 single point with band energies (7 atoms, 200 k-points, bands at 35 k-points): 22 s on 4 vCPUs (Intel Xeon).", "r²SCAN+rVV10 single point with band energies, 8 runs (7 atoms, 200 k-points): from 8 s (bands at 92 k-points) to 56 s (bands at 1,300 k-points) on 16 vCPUs, summing to 3.0 min.", "BoltzTraP2, band interpolation and Boltzmann transport, 5 runs (7 atoms, 6 bands): from 3 s (513 irreducible k-points) to 17 s (1,300 irreducible k-points) on 4 vCPUs (AMD EPYC), summing to 32 s.", "Together these used 51 vCPU-minutes."]}}